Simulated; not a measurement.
{"formula": "BaIr2GeB", "space_group": "I4mm", "property": "Mössbauer parameters", "of": {"nucleus": "193Ir"}, "method": {"name": "r²SCAN", "program": "dft", "known_error": "These runs use's own PAW data, which differ from the ground state's."}, "notes": ["Spin–orbit coupling is left out, which can move the gradients at and beside Ir. In our tests it moved some heavy elements' by next to nothing, and Bi's in Bi₂Se₃ by over half."], "structure": {"cell": {"a": 4.029, "c": 12.04}, "sites": [["Ba", "2a", 0, 0, 0], ["Ir", "4b", 0, 0.5, 0.2328], ["Ge", "2a", 0, 0, 0.3495], ["B", "2a", 0, 0, 0.6789]], "relaxed_in": "r²SCAN", "starting_structure": "a calculated one from the Open Quantum Materials Database"}, "values": {"sites": {"Ir": {"isomer_shift_mm_per_s": 0.01, "quadrupole_splitting_mm_per_s": 4.33, "Vzz_1e21_V_per_m2": 27.1, "asymmetry": 0.46, "Vzz_axis": "along c"}}}, "ground_state": {"method": "r²SCAN", "program": "dft", "energy_above_hull_meV_per_atom": 23, "magnetic_order": "none"}, "notes_on_the_results": {"notes": ["The parameters are for atoms at rest. Velocities are for the γ ray of 73 keV. The splitting has the sign of eQVzz, for the ground level's tabulated quadrupole moment Q of +751 mb (Stone, IAEA, INDC(NDS)-0833, 2021).", "By Löwdin's projections in the DFT code, Ir's d orbitals hold 7.95 electrons, and dxy + dx²−y² − (dxz + dyz)/2 − dz² is −0.28, with z along the axis of Vzz. These counts move charge from anions to cations, so they compare only between sites with like neighbours, and to about 0.03 electron. A positive imbalance makes Vzz more positive, but uneven p orbitals, which aren't counted, often outweigh it.", "The isomer shift is against Ir metal, from the density at the nucleus by a straight line that is fitted to the measured shifts of 7 sites. So few sites make the known error itself unsure, and five of them are complex ions, which we calculated in salts of our own choice."]}, "run_times": {"this_property": ["r²SCAN single point with electric field gradients (5 atoms, 4,000 k-points): 61 s on 4 vCPUs (Intel Xeon).", "r²SCAN single point with electric field gradients on a coarser k-mesh as a check (5 atoms, 1,944 k-points): 45 s on 4 vCPUs (Intel Xeon).", "r²SCAN single point (5 atoms, 864 k-points): 20 s on 4 vCPUs (Intel Xeon).", "Together these used 8.4 vCPU-minutes."]}}